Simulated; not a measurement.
{"formula": "HfRuIn5", "space_group": "P4/mmm", "property": "electric field gradients and quadrupole couplings", "method": {"name": "r²SCAN", "program": "dft", "known_error": "In our tests on 74 crystals, 83 quadrupole couplings of various elements lay typically 10% from the measured ones, and within 25% four times in five, though small ones can be far off."}, "notes": ["The gradients are for atoms at rest. Vzz is the tensor's principal value of largest size. A coupling is the size of eQVzz/h, for the isotope's tabulated quadrupole moment Q (Stone, IAEA, INDC(NDS)-0833, 2021). A site's number counts its element's sites in the structure's order.", "Spin–orbit coupling is left out, which can move the gradients at and beside Hf and In. In our tests it moved some heavy elements' by next to nothing, and Bi's in Bi₂Se₃ by over half."], "caution": "Some of these results are doubtful; see the notes after them.", "structure": {"cell": {"a": 4.538, "c": 7.303}, "sites": [["Hf", "1a", 0, 0, 0], ["Ru", "1b", 0, 0, 0.5], ["In", "1c", 0.5, 0.5, 0], ["In", "4i", 0, 0.5, 0.2957]], "relaxed_in": "r²SCAN", "starting_structure": "a guess, made by putting other elements into a known structure and scaling its cell"}, "values": {"sites": {"Hf": {"Vzz_1e21_V_per_m2": -7.75, "asymmetry": 0.0, "isotope": "177Hf", "quadrupole_coupling_size_MHz": 632, "highest_NQR_line_MHz": 135}, "Ru": {"Vzz_1e21_V_per_m2": 2.13, "asymmetry": 0.0, "isotope": "101Ru", "quadrupole_coupling_size_MHz": 23.7, "highest_NQR_line_MHz": 7.12}, "In1": {"Vzz_1e21_V_per_m2": 8.37, "asymmetry": 0.0, "Vzz_axis": "along c", "isotope": "115In", "quadrupole_coupling_size_MHz": 156, "highest_NQR_line_MHz": 26.1}, "In2": {"Vzz_1e21_V_per_m2": 20.9, "asymmetry": 0.57, "Vzz_axis": "at right angles to c", "isotope": "115In", "quadrupole_coupling_size_MHz": 390, "highest_NQR_line_MHz": 63.3}}}, "ground_state": {"method": "r²SCAN", "program": "dft", "energy_above_hull_meV_per_atom": 101, "magnetic_order": "none"}, "notes_on_the_results": {"notes": ["By Löwdin's projections, In1's p orbital along the axis of Vzz holds 0.64 electrons, and the two across it 0.76 each on average; In2's p orbital along the axis of Vzz holds 0.52 electrons, and the two across it 0.75 each on average. These counts move charge from anions to cations, so they compare only between sites with like neighbours, and to about 0.03 electron. In our tests such counts followed large changes of a gradient, but not always those of about 10%.", "At Hf and Ru, a coarser mesh of k-points may change the gradient by up to a quarter, or by 0.04 × 10²¹ V/m² where it is small."]}, "run_times": {"this_property": ["r²SCAN single point with electric field gradients (7 atoms, 2,592 k-points): 15 s on 16 vCPUs (AMD EPYC).", "r²SCAN single point with electric field gradients (7 atoms, 1,176 k-points): 22 s on 4 vCPUs (AMD EPYC).", "r²SCAN single point (7 atoms, 576 k-points): 19 s on 4 vCPUs (AMD EPYC).", "Together these used 6.7 vCPU-minutes."]}}